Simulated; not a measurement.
{"formula": "TlPb8O4Br9", "space_group": "P4/n", "property": "Bader charges", "method": {"name": "r²SCAN+rVV10, with Bader's analysis of the density", "program": "our DFT code", "known_error": "In our tests on over 100 crystals, our DFT code's and VASP's mean charges of an element differed by 0.01 e in the median, and by about 0.3 e at most, in perchlorates, where our DFT code's match a calculation with all the electrons."}, "notes": ["Sites are numbered by element in the order of the structure's list, and are given only where an element's atoms differ by 0.05 e or more.", "A Bader charge is not an oxidation state: in a salt it's usually smaller, and in an alloy it also counts how the atoms share the space.", "Our own script averages the atoms' charges, and gives any maximum of the density on a bond between two like atoms of a non-metal or metalloid to those atoms.", "The values leave out spin–orbit coupling.", "The remaining notes are on the crystal's structure and ground state.", "The gap in r²SCAN+rVV10 is typically 20 to 30% too narrow, by our tests.", "With spin–orbit coupling a gap in r²SCAN+rVV10 is usually too narrow, so it needn't be nearer the real one than the gap without."], "caution": "The crystal's structure or ground state is in some doubt; see the notes after the results.", "values": {"mean_charges_e": {"Tl": 0.72, "Pb": 1.27, "O": -1.24, "Br": -0.66}, "charges_of_unlike_sites_e": {"Pb1": 1.24, "Pb2": 1.3}, "mean_basin_volumes_Å3": {"Tl": 31.7, "Pb": 25.5, "O": 13.2, "Br": 35.6}}, "structure": {"origin_choice": 2, "cell": {"a": 12.287, "c": 8.18}, "sites": [["Tl", "2c", 0.25, 0.25, 0.3314], ["Pb", "8g", 0.017, 0.6693, 0.1737], ["Pb", "8g", 0.1098, 0.694, 0.6464], ["O", "8g", 0.1418, 0.7038, 0.3712], ["Br", "2a", 0.25, 0.75, 0], ["Br", "8g", 0.0402, 0.1308, 0.1156], ["Br", "8g", 0.0685, 0.1301, 0.5922]], "relaxed_in": "r²SCAN+rVV10", "starting_structure": "a calculated one from the Materials Project"}, "ground_state": {"method": "r²SCAN+rVV10", "program": "our DFT code", "energy_above_hull_meV_per_atom": 0, "magnetic_order": "none"}, "notes_on_the_results": {"notes": ["The remaining notes are on the crystal's structure and ground state.", "The ground state's band edges weren't searched for again with spin–orbit coupling, so its gap with that may be too wide."]}, "run_times": {"this_property": ["Our DFT code, r²SCAN+rVV10 single point with Bader charges (44 atoms, 45 k-points): 47 s on 16 vCPUs (AMD EPYC)."]}}